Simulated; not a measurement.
{"formula": "Li2Mn2CrO6", "space_group": "P2_1", "property": "relaxed structure and formation energy", "method": {"name": "r²SCAN+U (U = 1.7 eV on Mn and 1 eV on Cr)", "program": "dft", "known_error": "On oxides and halides with a U in our tests, it missed measured formation enthalpies by 0.03 eV per atom and volumes by 1% on average. Its competing phases and elements may have used any of our builds. Put on one zero, their energies agreed within 0.13 meV per atom in nine of ten, but about one magnetic run in fifty ended in another state."}, "notes": ["A learned potential took the relaxation's first steps, and DFT finished it. No distortion of lower symmetry was looked for, except any that an order of spins or orbitals brings, so the crystal may be unstable against one.", "The hull is built from a list of measured and predicted phases of these elements, in the same method. Most of those were relaxed by a learned potential and then loosely by DFT, which in a few left the potential's cell as it was.", "The energies of the metals with a U, and of O₂, F₂ and Cl₂, each have a shift that is fitted to measured formation enthalpies.", "A label such as Li1 counts that element's sites, in the structure's order.", "The formation energy is relative to bcc Li, Mn's fitted energy, Cr's fitted energy and O₂'s fitted energy.", "Its gap is called direct or indirect in the zone of the magnetic cell, which is twice as large as the crystal's primitive cell and folds its bands.", "In our tests on oxides, the gap in r²SCAN with a U missed measured ones by 0.5 eV on average, and was about as often too wide as too narrow.", "r²SCAN+U can choose the wrong magnetic order, or give one to a crystal that really has none."], "caution": "Some of these results are doubtful; see the notes after them.", "values": {"formation_energy_eV_per_atom": -2.139, "energy_above_hull_meV_per_atom": 73, "band_gap_eV": 1.49, "gap_is_direct": true, "least_direct_gap_eV": 1.49, "density_g_per_cm3": 4.13, "volume_Å3_per_atom": 9.94, "magnetic_order": "antiferromagnetic", "kind_of_order_is_decided_in_this_method": true, "net_moment_μB_per_formula_unit": 0.0, "dimensions_of_bonding": 3, "is_polar": true, "nearest_neighbours_Å": {"Mn–O": 1.88, "Cr–O": 1.97, "Li–O": 2.0}, "neighbours": {"Li1": "5 O at 2.00 to 2.40 Å [distorted LiO₅ square pyramid]", "Li2": "5 O at 2.02 to 2.22 Å [distorted LiO₅ square pyramid]", "Mn1": "6 O at 1.89 to 2.14 Å [MnO₆ octahedron, uneven bonds, angles 79 to 102°]", "Mn2": "6 O at 1.88 to 1.97 Å [MnO₆ octahedron, angles 85 to 97°]", "Cr": "6 O at 1.97 to 2.03 Å [CrO₆ octahedron, angles 82 to 100°]", "O1": "2 Mn at 1.92 and 2.03 Å, 1 Cr at 1.98 Å and 2 Li at 2.00 and 2.22 Å", "O2 and O3": "2 Mn at 1.89 to 2.04 Å, 1 Cr at 1.99 to 2.02 Å and 1 Li at 2.05 to 2.16 Å", "O4": "2 Mn at 1.90 and 1.97 Å, 1 Cr at 2.03 Å and 2 Li at 2.05 and 2.40 Å", "O5 and O6": "2 Mn (1 at 1.88 to 1.90 and 1 at 2.12 to 2.14 Å), 1 Cr at 1.97 to 2.00 Å and 2 Li at 2.02 to 2.10 Å"}, "shortest_distances_of_other_pairs_Å": {"Li–Mn": 2.7, "Li–Li": 2.75, "Mn–Cr": 2.85, "Mn–Mn": 2.87, "Li–Cr": 3.0}, "lowest_mixture_of_other_formulas": [{"formula": "LiMnCrO4", "space_group": "Imma", "share_of_atoms": 0.424, "formation_energy_eV_per_atom": -2.232, "structure_is_from": "the Materials Project"}, {"formula": "Li2MnO3", "space_group": "C2/m", "share_of_atoms": 0.364, "formation_energy_eV_per_atom": -2.198, "structure_is_from": "the Materials Project"}, {"formula": "Mn3O4", "space_group": "I4_1/amd", "share_of_atoms": 0.106, "formation_energy_eV_per_atom": -2.061}, {"formula": "MnCr2O4", "space_group": "Fd-3m", "share_of_atoms": 0.106, "formation_energy_eV_per_atom": -2.337, "structure_is_from": "the Materials Project"}], "energy_above_that_mixture_meV_per_atom": 73}, "structure": {"cell": {"a": 4.936, "b": 9.945, "c": 5.085, "beta": 118.86}, "sites": [["Li", "2a", 0.0332, 0, 0.2855], ["Li", "2a", 0.3313, 0.5035, 0.4055], ["Mn", "2a", 0.0063, 0.2399, 0.9015], ["Mn", "2a", 0.3337, 0.2441, 0.5647], ["Cr", "2a", 0.336, 0.7482, 0.77], ["O", "2a", 0.0016, 0.6404, 0.4502], ["O", "2a", 0.0242, 0.3467, 0.2509], ["O", "2a", 0.316, 0.3445, 0.8804], ["O", "2a", 0.3303, 0.6429, 0.1085], ["O", "2a", 0.3545, 0.1347, 0.2746], ["O", "2a", 0.3572, 0.8525, 0.4507]], "relaxed_in": "r²SCAN+U (U = 1.7 eV on Mn and 1 eV on Cr)", "before_relaxation": {"source": "a calculated one from the Alexandria database", "space_group": "P2_1", "cell": {"a": 5.062, "b": 10.115, "c": 5.177, "beta": 118.93}, "sites": [["Li", "2a", 0.037, 0, 0.2945], ["Li", "2a", 0.3313, 0.503, 0.3977], ["Mn", "2a", 0.0056, 0.24, 0.9071], ["Mn", "2a", 0.3359, 0.2438, 0.5734], ["Cr", "2a", 0.3339, 0.7478, 0.7617], ["O", "2a", 0.0009, 0.6404, 0.4415], ["O", "2a", 0.0246, 0.3453, 0.2565], ["O", "2a", 0.3166, 0.3427, 0.8914], ["O", "2a", 0.3265, 0.6436, 0.0999], ["O", "2a", 0.3567, 0.1351, 0.2826], ["O", "2a", 0.3576, 0.8527, 0.4457]]}}, "notes_on_the_results": {"notes": ["Through its 5 O, each Li shares edges with 1 Li, 3 Mn and 1 Cr, and corners with 2 Li (Li–O–Li 87°), 4 Mn and 3 Cr. Through its 6 O, each Mn shares edges with 3 Li, 3 Mn and 3 Cr, and corners with 4 Li. Through its 6 O, Cr shares edges with 2 Li and 6 Mn, and corners with 6 Li.", "Another structure of this formula, one from the Materials Project in space group Aea2, lies 8 meV per atom above the crystal.", "Occupations of the d shells' natural orbitals, out of 1 for each spin, with U = 1 eV on Cr and 1.7 eV on Mn: Mn1, majority 1.00, 0.99 × 3, 0.47 and minority 0.25, 0.17, 0.08 × 2, 0.06; Mn2, majority 1.00, 0.99 × 2, 0.50, 0.48 and minority 0.34, 0.32, 0.13 × 2, 0.12; Cr, majority 0.98 × 2, 0.97, 0.32, 0.30 and minority 0.25, 0.24, 0.10 × 2, 0.09.", "The electrons with a U may settle in several states, and this is the lowest that a search found in this cell."]}, "run_times": {"relaxation_and_ground_state": ["The learned potential PET-OMat, first guess at the structure, which DFT may not use (22 atoms): 8 s on 4 vCPUs (AMD EPYC).", "r²SCAN+U single point, 8 runs (22 atoms, spin-polarised): from 35 s (32 k-points, light settings) to 71 s (48 k-points) on 4 vCPUs (Intel Xeon), summing to 5.7 min.", "r²SCAN+U single point, 45 runs (spin-polarised): from 7 s (22 atoms, 32 k-points, light settings) to 88 s (44 atoms, 96 k-points) on 16 vCPUs, summing to 13 min.", "r²SCAN+U search for the lowest filling of the orbitals, 2 runs (spin-polarised, light settings): 60 s (44 atoms, 6 k-points) and 90 s (22 atoms, 12 k-points) on 4 vCPUs (Intel Xeon).", "r²SCAN+U relaxation, 3 runs (spin-polarised): from 23 s (22 atoms, 48 k-points, 10 steps) to 60 s (44 atoms, 24 k-points, 11 steps) on 16 vCPUs, summing to 2.1 min.", "r²SCAN+U single point with band energies, 2 runs (44 atoms, 96 k-points, spin-polarised): 3.5 min (bands at 27 k-points) and 5.9 min (bands at 80 k-points) on 16 vCPUs (Intel Xeon).", "Together these used 7.0 vCPU-hours."]}}